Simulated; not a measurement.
{"formula": "FeRu4Al5", "space_group": "P4/mmm", "property": "Bader charges", "method": {"name": "r²SCAN, with Bader's analysis of the density", "program": "our DFT code", "known_error": "In our tests on over 100 crystals, our DFT code's and VASP's mean charges of an element differed by 0.01 e in the median, and by about 0.3 e at most, in perchlorates, where our DFT code's match a calculation with all the electrons."}, "notes": ["Sites are numbered by element in the order of the structure's list, and are given only where an element's atoms differ by 0.05 e or more.", "A Bader charge is not an oxidation state: in a salt it's usually smaller, and in an alloy it also counts how the atoms share the space.", "Our own script averages the atoms' charges, and gives any maximum of the density on a bond between two like atoms of a non-metal or metalloid to those atoms.", "Electrons between the atoms, as in an electride, count as an atom's unless the density has a maximum there.", "The remaining notes are on the crystal's structure and ground state.", "r²SCAN puts the magnetic metals Cr, Fe and Co too low in energy beside many of their compounds, so one that has been made can seem unstable, most of all where that element is among its competing phases.", "r²SCAN can give a metal moments that are too large, or that the real one lacks, and can choose the wrong order."], "caution": "The crystal's structure or ground state is in some doubt; see the notes after the results.", "structure": {"cell": {"a": 3.026, "c": 14.426}, "sites": [["Fe", "1a", 0, 0, 0], ["Ru", "2g", 0, 0, 0.1898], ["Ru", "2g", 0, 0, 0.3973], ["Al", "1d", 0.5, 0.5, 0.5], ["Al", "2h", 0.5, 0.5, 0.0989], ["Al", "2h", 0.5, 0.5, 0.2963]], "relaxed_in": "r²SCAN", "starting_structure": "a calculated one from the Alexandria database"}, "values": {"mean_charges_e": {"Fe": -0.94, "Ru": -2.22, "Al": 1.97}, "charges_of_unlike_sites_e": {"Ru1": -2.36, "Ru2": -2.09, "Al1": 2.03, "Al2": 1.88, "Al3": 2.03}, "mean_basin_volumes_Å3": {"Fe": 16.1, "Ru": 22.2, "Al": 5.4}}, "ground_state": {"method": "r²SCAN", "program": "our DFT code", "energy_above_hull_meV_per_atom": 49, "magnetic_order": "antiferromagnetic"}, "notes_on_the_results": {"notes": ["The remaining notes are on the crystal's structure and ground state.", "In its magnetic order, a distortion strains the crystal by up to 0.3%, which is averaged out in the structure that is given."]}, "run_times": {"this_property": ["Our DFT code, r²SCAN single point with Bader charges (20 atoms, 336 k-points, spin-polarised): 69 s on 16 vCPUs (AMD EPYC)."]}}